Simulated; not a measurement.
{"formula": "ScTiGe", "space_group": "P4/nmm", "property": "plasma frequency and Fermi velocity", "method": {"name": "r²SCAN", "program": "The DFT code and BoltzTraP2 26.3.1", "known_error": "In our tests on 28 metals, its plasma frequencies missed the measured ones by 13% in the median and were mostly too high, most of all in the magnets Fe and FeSn, at 1.7 and 2.6 times the measured."}, "notes": ["BoltzTraP2 interpolated the bands from 1467 irreducible k-points. The sums over the Fermi surface are at 300 K, without spin–orbit coupling, averaged over magnetic domains. The plasma frequency is Drude's, unscreened. All electrons are taken to have one mean free path λ, which isn't calculated. Correlations that make electrons heavier are left out.", "These are the figures of the magnetic order that is given, and can change much with that order.", "The remaining notes are on the crystal's structure and ground state.", "r²SCAN can give a metal moments that are too large, or that the real one lacks, and can choose the wrong order."], "caution": "The crystal's structure or ground state is in some doubt; see the notes after the results.", "values": {"plasma_frequency_eV": 1.84, "rms_fermi_velocity_1e5_m_per_s": 1.97, "resistivity_times_mean_free_path_1e-16_ohm_m2": 31.1, "lowest_plasma_frequency_eV": 1.35, "highest_plasma_frequency_eV": 2.05, "resistivity_times_mean_free_path_along_best_axis_1e-16_ohm_m2": 25.8, "resistivity_times_mean_free_path_along_worst_axis_1e-16_ohm_m2": 52.7}, "structure": {"origin_choice": 2, "cell": {"a": 3.904, "c": 7.318}, "sites": [["Sc", "2c", 0.25, 0.25, 0.3454], ["Ti", "2a", 0.75, 0.25, 0], ["Ge", "2c", 0.25, 0.25, 0.7364]], "relaxed_in": "r²SCAN", "starting_structure": "a calculated one from the Open Quantum Materials Database"}, "ground_state": {"method": "r²SCAN", "program": "dft", "energy_above_hull_meV_per_atom": 0, "magnetic_order": "antiferromagnetic", "kind_of_order_is_decided_in_this_method": false}, "notes_on_the_results": {"notes": ["The plasma frequency is 2.05 eV in the ab plane and 1.35 along c, with a root mean square of 1.84. On their own k-mesh, these sums have 0.63 states per eV and atom at the Fermi level.", "The resistivity times λ is 25.8 × 10⁻¹⁶ Ω m² in the ab plane and 52.7 along c, with a harmonic mean of 31.1.", "The remaining notes are on the crystal's structure and ground state.", "The magnetic order is undecided, since the lowest states are too close to rank with confidence.", "In its magnetic order, a distortion shifts atoms by up to 0.02 Å, which is averaged out in the structure that is given."]}, "run_times": {"this_property": ["r²SCAN single point with band energies, 13 runs (24 atoms, 256 k-points, spin-polarised): from 84 s (bands at 42 k-points) to 3.5 min (bands at 320 k-points) on 16 vCPUs (AMD EPYC), summing to 36 min.", "BoltzTraP2, band interpolation and Boltzmann transport, 5 runs (24 atoms): from 4 s (22 bands, 42 irreducible k-points) to 17 s (24 bands, 1,467 irreducible k-points) on 4 vCPUs (Intel Xeon), summing to 34 s.", "Together these used 9.7 vCPU-hours."]}}